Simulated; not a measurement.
{"series": "A free film of tetragonal (P4₂/nmc) ZrO2 with (001) faces, 4 layers of cations thick, bare", "what_changes": "the strain", "about": "These values are gathered from the members' own records, and the series may have further members that aren't given here. A pair of members is compared in the methods that have both. The methods disagree on it if two put it in opposite orders, each by more than any stated margin, and it's otherwise too close to tell if one is within that margin. Signs are counted likewise. A percentage is null where the mean size is within the margin. Agreement between methods doesn't show that they're right.", "quantities": [{"quantity": "the film's energy over the compound's usual crystal, in meV per cation", "methods_and_checks": ["Single points, in VASP unless another code is named, on r²SCAN+rVV10 structures that the learned potential PET-MAD searched, at 0 K with static nuclei. One-shot HSE06 is HSE06's energy and levels on r²SCAN+rVV10's orbitals, without self-consistency. r²SCAN+rVV10's bare surface energies, as means over Wulff shapes, against 17 measured on oxides, nearly all by calorimetry on powders: 28% off on average (our mark is 25%), and 7 are too large in size; the changes between them are 79% off (mark 50%), and 37 of 49 go the right way. This missed our marks. The measurements disagree too: monoclinic ZrO2 has 3.45 J/m² by its heat of solution (Radha et al., 2009), and 1.93 by that of adsorbing water (Drazin and Castro, 2015). r²SCAN+rVV10's shifts of the outer atoms, against 18 from diffraction on TiO2, Al2O3, MgO and ZnO: 64% off on average (our mark is 40%), and 12 are too large in size; 16 of 18 have the right sign. This missed our marks. A search with twice the effort, from another seed, found a lower form, by over 0.02 J/m², in 0 of 40 bare films that keep their phase. The largest gain was 0.00 J/m², or 0% of their mean surface energy. The records give the forms so found, but a film with no such start may have missed as much."], "members": [{"member": "at its crystal's own lattice", "r²SCAN+rVV10": 718.0, "r²SCAN": 632.3, "PBEsol": 618.4, "LDA": 718.0, "one-shot HSE06": 602.2, "HSE06": 602.7}, {"member": "with its lattice free", "note": "It narrowly fails our marks, and is counted as having left its phase, though it may only be a distorted form of that. The levels' k-mesh misses the film's lowest empty level, so its electron affinity and gap aren't given.", "r²SCAN+rVV10": 543.1, "r²SCAN": 458.3, "PBEsol": 435.6, "LDA": 526.7, "one-shot HSE06": 412.4, "HSE06": 413.3}], "agreement": {"margin": 4.0, "all methods": {"on_each_member's_sign": {"agree": 2, "disagree": 0}, "on_each_pair's_order": {"agree": 1, "disagree": 0}}, "r²SCAN against r²SCAN+rVV10": {"on_each_member's_sign": {"agree": 2, "disagree": 0}, "on_each_pair's_order": {"agree": 1, "disagree": 0}, "mean_difference": -85.3, "mean_absolute_difference_as_percent_of_the_mean_size": 13.5, "mean_absolute_difference_in_changes_between_members_as_percent_of_their_mean_size": 0.5}, "PBEsol against r²SCAN+rVV10": {"on_each_member's_sign": {"agree": 2, "disagree": 0}, "on_each_pair's_order": {"agree": 1, "disagree": 0}, "mean_difference": -104.0, "mean_absolute_difference_as_percent_of_the_mean_size": 16.4, "mean_absolute_difference_in_changes_between_members_as_percent_of_their_mean_size": 4.5}, "LDA against r²SCAN+rVV10": {"on_each_member's_sign": {"agree": 2, "disagree": 0}, "on_each_pair's_order": {"agree": 1, "disagree": 0}, "mean_difference": -8.2, "mean_absolute_difference_as_percent_of_the_mean_size": 1.3, "mean_absolute_difference_in_changes_between_members_as_percent_of_their_mean_size": 9.4}, "one-shot HSE06 against r²SCAN+rVV10": {"on_each_member's_sign": {"agree": 2, "disagree": 0}, "on_each_pair's_order": {"agree": 1, "disagree": 0}, "mean_difference": -123.0, "mean_absolute_difference_as_percent_of_the_mean_size": 19.5, "mean_absolute_difference_in_changes_between_members_as_percent_of_their_mean_size": 8.5}, "HSE06 against r²SCAN+rVV10": {"on_each_member's_sign": {"agree": 2, "disagree": 0}, "on_each_pair's_order": {"agree": 1, "disagree": 0}, "mean_difference": -123.0, "mean_absolute_difference_as_percent_of_the_mean_size": 19.4, "mean_absolute_difference_in_changes_between_members_as_percent_of_their_mean_size": 8.3}}}]}